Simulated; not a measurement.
{"formula": "Sr2ZnNbO6", "space_group": "C2/m", "property": "plasma frequency and Fermi velocity", "method": {"name": "r²SCAN", "program": "The DFT code and BoltzTraP2 26.3.1", "known_error": "In our tests on 28 metals, its plasma frequencies missed the measured ones by 13% in the median and were mostly too high, most of all in the magnets Fe and FeSn, at 1.7 and 2.6 times the measured."}, "notes": ["BoltzTraP2 interpolated the bands from 1233 irreducible k-points. The sums over the Fermi surface are at 300 K, without spin–orbit coupling. The plasma frequency is Drude's, unscreened. All electrons are taken to have one mean free path λ, which isn't calculated. Correlations that make electrons heavier are left out.", "These are the figures of the magnetic order that is given, and can change much with that order.", "The remaining notes are on the crystal's structure and ground state.", "Without a U, r²SCAN can turn an insulating oxide or halide with moments into a metal.", "r²SCAN can give a metal moments that are too large, or that the real one lacks, and can choose the wrong order."], "structure": {"cell": {"a": 9.73, "b": 5.605, "c": 5.65, "beta": 125.48}, "sites": [["Sr", "4i", 0.2507, 0, 0.7532], ["Zn", "2a", 0, 0, 0], ["Nb", "2d", 0, 0.5, 0.5], ["O", "4i", 0.2536, 0, 0.3037], ["O", "8j", 0.0261, 0.2529, 0.7721]], "relaxed_in": "r²SCAN", "starting_structure": "a calculated one from the Open Quantum Materials Database"}, "values": {"plasma_frequency_eV": 2.24, "rms_fermi_velocity_1e5_m_per_s": 2.91, "resistivity_times_mean_free_path_1e-16_ohm_m2": 32.6, "lowest_plasma_frequency_eV": 2.19, "highest_plasma_frequency_eV": 2.29, "resistivity_times_mean_free_path_along_best_axis_1e-16_ohm_m2": 31.3, "resistivity_times_mean_free_path_along_worst_axis_1e-16_ohm_m2": 34.6, "spin_polarisation_of_current_percent": -99}, "ground_state": {"method": "r²SCAN", "program": "dft", "energy_above_hull_meV_per_atom": 69, "magnetic_order": "ferromagnetic", "kind_of_order_is_decided_in_this_method": false}, "notes_on_the_results": {"notes": ["The plasma frequency is 2.29 eV along b, 2.25 along c and 2.19 normal to the bc plane, with a root mean square of 2.24.", "The resistivity times λ is 31.3 × 10⁻¹⁶ Ω m² along b, 32.0 along c and 34.6 normal to the bc plane, with a harmonic mean of 32.6.", "The mean plasma frequency is 0.13 eV for the majority spin and 2.24 eV for the minority spin, which add in squares. In these sums the two spins have 0.01 and 0.28 states per eV and atom, with root-mean-square velocities of 1.11 and 2.94 × 10⁵ m/s. With one relaxation time, the current's spin polarisation is 99%, in favour of the minority spin."]}, "run_times": {"this_property": ["r²SCAN single point with band energies, 6 runs (10 atoms, 700 k-points, spin-polarised): from 16 s (bands at 320 k-points) to 26 s (bands at 476 k-points) on 16 vCPUs (AMD EPYC), summing to 2.1 min.", "BoltzTraP2, band interpolation and Boltzmann transport, 3 runs (10 atoms, 10 bands): from 5 s (163 irreducible k-points) to 10 s (1,233 irreducible k-points) on 4 vCPUs (AMD EPYC), summing to 21 s.", "Together these used 35 vCPU-minutes."]}}